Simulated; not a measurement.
{"formula": "Mn4Nb2O9", "space_group": "P-3c1", "property": "relaxed structure and ground state", "method": {"name": "HSEsol", "program": "dft", "in_general": "The crystal is relaxed with density functional theory in a plane-wave PAW code, using HSEsol, a hybrid of PBEsol with a quarter of exact exchange at short range, with spin. DFT starts from a learned potential's guess (PET-MAD or PET-OMat) where that lies near the starting structure, and from the starting structure too where the guess goes far. A few collinear magnetic orders are tried wherever a moment survives, and the relaxation keeps the starting symmetry unless such an order lowers it. All this is at 0 K, for perfectly ordered crystals, without zero-point energy, spin–orbit coupling, a Hubbard U or long-range dispersion forces. Here r²SCAN relaxes each crystal first and searches its magnetic orders. HSEsol then relaxes it again on a coarser k-mesh, and its energy is corrected to the usual mesh by the change that r²SCAN shows between the two. In HSE06, where we tested it, that leaves an error of about 2 meV per atom in an insulator, and up to 20 in a metal. Where both functionals give a crystal no moments and a gap of over 0.15 eV, and r²SCAN shows that the coarser mesh displaces its structure, that is corrected in the same way.", "caveats": ["HSEsol keeps HSE06's screening length, which HSE06's authors chose partly by its agreement with 13 solids' measured band gaps, and this crystal may have been among them."]}, "structure": {"cell": {"a": 5.261, "c": 14.173}, "sites": [["Mn", "4d", "1/3", "2/3", 0.018], ["Mn", "4d", "1/3", "2/3", 0.3021], ["Nb", "4c", 0, 0, 0.1424], ["O", "6f", 0.2779, 0, 0.25], ["O", "12g", 0.0269, 0.3362, 0.9141]], "relaxed_in": "HSEsol", "starting_structure": "a measured one from the Crystallography Open Database", "before_relaxation": {"space_group": "P-3c1", "cell": {"a": 5.329, "c": 14.315}, "sites": [["Mn", "4d", "1/3", "2/3", 0.019], ["Mn", "4d", "1/3", "2/3", 0.3034], ["Nb", "4c", 0, 0, 0.1426], ["O", "6f", 0.276, 0, 0.25], ["O", "12g", 0.028, 0.336, 0.914]]}}, "values": {"volume_Å3_per_atom": 11.33, "density_g_per_cm3": 5.37, "formation_energy_eV_per_atom": -2.441, "band_gap_eV": 3.48, "least_direct_gap_eV": 3.48, "magnetic_order": "antiferromagnetic", "net_spin_moment_μB_per_formula_unit": 0.0, "largest_atomic_spin_moment_μB": 4.17}, "measured": ["Measured at an unlisted temperature: a = 5.329 Å and c = 14.315 Å (Rohweder and Müller-Buschbaum, Journal of the Less Common Metals, 1988; COD 2002395). The relaxed volume is 3.5% smaller. In the measured cell, the relaxed fractional coordinates put every atom within 0.02 Å of its measured place."], "notes_on_the_results": {"notes": ["Relaxed Mn₄Nb₂O₉: space group P-3c1, 30 atoms in the primitive cell, 11.33 Å³ per atom, 5.37 g/cm³", "Neighbours: Mn1 has 6 O (3 at 2.12 and 3 at 2.23 Å) [MnO₆ octahedron, angles 81 to 101°]. Mn2 has 6 O (3 at 2.05 and 3 at 2.31 Å) [MnO₆ octahedron, uneven bonds, angles 78 to 108°]. Nb has 6 O (3 at 1.88 and 3 at 2.11 Å) [NbO₆ octahedron, uneven bonds, angles 74 to 103°]. O1 has 2 Mn at 2.05 Å and 2 Nb at 2.11 Å. O2 has 1 Nb at 1.88 Å and 3 Mn (1 at 2.12, 1 at 2.23 and 1 at 2.31 Å). The shortest Nb–Nb distance is 3.05 Å, Mn–Mn 3.06 Å and Mn–Nb 3.14 Å.", "Formation energy: −2.441 eV per atom, from antiferromagnetic δ-Mn (space group Im-3m, not its usual form), bcc Nb (space group Im-3m) and O₂ molecules.", "Magnetism: antiferromagnetic, with no net moment. Spins are parallel out to 3.06 Å, and opposed in all of the Mn1–Mn1 pairs at 3.08 Å and in all of the Mn2–Mn2 pairs at 3.38 Å. The spins form alternating (100) layers, 1.5 to 3.0 Å apart. The moments within atomic spheres, whose radii are about 0.4 of each atom's shortest bond and so grow with it, are Mn1 ±4.17, Mn2 ±4.09 μB. r²SCAN searched the magnetic orders from 52 collinear starts, and its best with opposed spins was then relaxed in HSEsol, as were parallel spins. In HSEsol it lies 56 meV per Mn below them. In r²SCAN itself, the best order with opposed spins lies 70 meV per Mn below parallel spins.", "r²SCAN had relaxed the crystal to 11.53 Å³ per atom.", "Band gap (HSEsol): 3.48 eV, direct, at Γ. On this structure r²SCAN's gap is 2.09 eV, and direct."]}, "run_times": {"this_calculation": ["The learned potential PET-OMat, first guess at the structure, which DFT may not use (30 atoms): 15 s on 4 vCPUs (Intel Xeon).", "r²SCAN single point, 13 runs (30 atoms, 36 k-points, spin-polarised): from 13 s (light settings) to 56 s on 4 vCPUs, summing to 5.5 min.", "r²SCAN single point, 46 runs (spin-polarised): from 4 s (30 atoms, 36 k-points, light settings) to 34 s (30 atoms, 144 k-points) on 16 vCPUs, summing to 7.9 min.", "r²SCAN relaxation, 2 runs (30 atoms, 36 k-points, spin-polarised): 10 s (7 steps) and 14 s (6 steps) on 16 vCPUs (AMD EPYC).", "HSEsol single point, 4 runs (30 atoms, 36 k-points, spin-polarised): 2.4 to 5.7 min each on 32 vCPUs, summing to 14 min.", "HSEsol single point (30 atoms, 36 k-points, spin-polarised): 2.0 min on 16 vCPUs (AMD EPYC).", "PBEsol+U single point, 2 runs (30 atoms, 9 k-points, spin-polarised): 6 to 8 s each on 4 vCPUs (AMD EPYC).", "HSEsol relaxation, 2 runs (30 atoms, 36 k-points, spin-polarised): 10 min (5 steps) and 20 min (7 steps) on 32 vCPUs (Intel Xeon).", "r²SCAN single point with band energies, 2 runs (30 atoms, 144 k-points, spin-polarised): 17 s (bands at 4 k-points) and 33 s (bands at 48 k-points) on 16 vCPUs (AMD EPYC).", "Together these used 27 vCPU-hours."]}}